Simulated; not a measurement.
{"formula": "Cu2IBr", "space_group": "I-42d", "property": "effective masses", "method": {"name": "r²SCAN+rVV10 without spin–orbit coupling or phonons, as the bare bands' conductivity masses, averaged over each edge's carriers at 300 K", "program": "The DFT code and BoltzTraP2 26.3.1"}, "notes": ["A carrier's mass is the harmonic mean over directions.", "The distance to the next band is the least at one k-point, among the states within 0.1 eV of the edge.", "Spin–orbit coupling on its heavy atoms can change the masses markedly.", "The remaining notes are on the crystal's structure and ground state.", "r²SCAN binds monovalent Cu in halides too weakly against divalent Cu and the metal, by 0.3 to 0.5 eV for each Cu atom in our tests against measurement. So it makes the real CuCl, CuBr and CuI unstable, and halides with less Cu too stable.", "r²SCAN+rVV10 puts Cu's and Ag's filled d levels too high, so such a compound's gap is typically 1 to 2 eV too narrow, and can close."], "caution": "Some of these results are doubtful; see the notes after them.", "values": {"electron_mass_mₑ": 0.2, "electron_density_of_states_mass_mₑ": 0.19, "effective_density_of_conduction_states_at_300_K_per_cm3": 2.1e+18, "conduction_bottom_at": "Γ", "distance_to_the_next_conduction_band_eV": 1.65, "hole_mass_mₑ": 1.1, "hole_masses_by_direction_mₑ": {"in the ab plane": 1.1, "along c": 1.1}, "hole_density_of_states_mass_mₑ": 2.6, "effective_density_of_valence_states_at_300_K_per_cm3": 1e+20, "valence_top_at": "Γ", "distance_to_the_next_valence_band_eV": 0.0}, "structure": {"cell": {"a": 5.783, "c": 11.678}, "sites": [["Cu", "8d", 0.2667, 0.25, 0.125], ["I", "4a", 0, 0, 0], ["Br", "4b", 0, 0, 0.5]], "relaxed_in": "r²SCAN+rVV10", "starting_structure": "a calculated one from the Alexandria database"}, "ground_state": {"method": "r²SCAN+rVV10", "program": "dft", "energy_above_hull_meV_per_atom": 44, "magnetic_order": "none"}, "notes_on_the_results": {"notes": ["Three bands meet at the valence top, to within 5 meV.", "The gap of these bands, 1.29 eV, is well under HSE06's with spin–orbit coupling, 2.32, so a light band's mass is probably too light."], "on_the_method": {"known_error": "These bands' gap is far from HSE06's, which our tests don't cover, and a light band's mass can then be off by a factor of two or more."}}, "run_times": {"this_property": ["r²SCAN+rVV10 single point with band energies (8 atoms, 75 k-points, bands at 30 k-points): 15 s on 4 vCPUs (Intel Xeon).", "r²SCAN+rVV10 single point with band energies, 5 runs (8 atoms, 75 k-points): from 12 s (bands at 183 k-points) to 28 s (bands at 320 k-points) on 16 vCPUs, summing to 99 s.", "BoltzTraP2, band interpolation and Boltzmann transport (8 atoms, 4 bands, 589 irreducible k-points): 12 s on 4 vCPUs (AMD EPYC).", "Together these used 28 vCPU-minutes."]}}